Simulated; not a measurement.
{"film": "amorphous In–Ga–Zn oxide (In:Ga:Zn = 10:1:1)", "defect": "an oxygen vacancy", "method": "Plane-wave PAW DFT in VASP 6.6.1, with the potentials In_d, Ga_d_GW, Zn, O and H, at 450 eV, in a periodic amorphous cell of about 72 metal atoms, made self-consistent at the one k-point (¼, ¼, ¼). Each run begins with a rough one in PBEsol, which in a charged cell gives a BRMIX warning, as it starts from neutral atoms. Every run is a single point at a structure that r²SCAN relaxed in our DFT code, in a cell that a learned potential had quenched. A defect's structure is a minimum from a search about one site. It needn't be the lowest there, nor its charge the stable one. The cell has one defect for about 100 O, and a uniform background cancels any charge. Its O are matched to the perfect film's by the least movement, which also names any vacant site, and a distance from the defect is from the nearest of that site and its H. r²SCAN and LAK are meta-GGAs, and HSE06 is a screened hybrid. A quadrupole coupling, as NMR sees it, is C_Q = eQV_zz/h, where V_zz is the largest principal value in size of the electric field gradient at the nucleus, with the atoms at rest and no spin. η is that tensor's asymmetry, from 0 to 1, and near 1 the sign of C_Q means little. Q is 2.85783 for ²H, −25.58 for ¹⁷O, 772 for ¹¹⁵In, 107 for ⁷¹Ga and 122 for ⁶⁷Zn, in mb (Pyykkö, Mol. Phys. 116, 1328, 2018), the last good to 8%. The cores are frozen, so their polarisation is left out. The atoms described are any H, any hydroxyl's O, the nearest metal to any H on metal and, where electrons are trapped, the nearby metal or pair of metals whose spheres gain most s electrons in r²SCAN. Beside an H, those must also match the metals that hold the electrons in our DFT code. If that leaves no O or no metal, the most changed one is added, which is that within 4 Å whose 1s level the defect moves most, up or down. In, Ga and Zn count as bonded to O within 2.65, 2.35 and 2.5 Å, and to H within 2.45, 2.2 and 2.25, and H to O within 1.3.", "film's_making": "The film is modelled by 7 cubic, periodic and stoichiometric cells of 177 atoms, with no surface and no hydrogen of their own. A learned potential cooled each from a melt, at 30 K/ps from 1,900 to 700 K, at no pressure. Most compositions were cooled more slowly, but those like this one then tend to crystallise. 1 more of this film's cells was dropped for beginning to crystallise. r²SCAN relaxed the cells to zero pressure, though a cube keeps a shear stress of about 1 GPa, and aged them: it put a vacancy (neutral, and +2) or a proton at each O, or a hydride beside each metal atom, relaxed, undid that and relaxed again, and kept any form that was over 0.04 eV lower with no O–O or metal–metal bond. A wider search can still find lower ones. A sputtered or ALD film isn't made so, and its structure may differ.", "known_errors": "Against PySCF's r²SCAN with all electrons in 11 small molecules, the gradients at In, Ga and Zn were on average 10 to 12% too small with the usual potentials, and 2 to 4% with semicore ones, which free the next s and p shells. With either they were about 4% too small at O, and 3% too large at H. In four cells of amorphous InGaZnO₄, semicore potentials raised In's by 10%, Ga's by 9% and Zn's by 4%. No value here is corrected for that. In five defects' cells with the usual potentials, a cutoff of 600 eV or four k-points moved an element's in r²SCAN by under 1% on average. No larger cell was tried, and no second code has repeated a film.", "lab_check": "Against seven measured couplings of Zn, Ga and O in crystalline oxides and hydroxides, r²SCAN's median miss was 20%, which misses our bar of 15%, LAK's 20% and HSE06's 18%. r²SCAN's were 20 to 26% too small at three Ga, 43% at the one Zn, and up to 17% too large at three O. With semicore potentials, which we tried afterwards, its median miss was 18%. We found none at In or H, or in a film.", "series": "Quadrupole couplings: oxygen vacancies in amorphous In–Ga–Zn oxide (In:Ga:Zn = 10:1:1)", "cell": {"name": "cell 2, site 77", "atoms_with_no_defect": "In60 Ga6 Zn6 O105", "side_Å": 13.31, "film's_density_g/cm³": 6.57}, "charge": "+2", "metals_about_the_vacant_site_in_the_perfect_film": "In2GaZn", "atoms_within_4_Å_of_the_defect_or_described_below,_by_their_numbers_in_this_cell,_xyz_in_Å": "the vacant site: 0.00 0.00 0.00; O 74: -1.53 0.27 1.06; Zn 69: -0.20 -1.08 1.60; In 6: 0.94 0.35 -2.08; O 168: 1.85 -1.25 0.92; In 12: -0.95 2.22 0.57; Ga 64: 2.23 0.59 1.01; O 82: 0.94 1.91 1.40; O 106: 0.14 2.27 -1.59; O 112: 2.45 1.11 -0.76; O 91: -0.71 -2.89 0.93; O 109: -2.46 -1.69 -1.10; O 156: 1.89 -1.50 -2.19; O 97: -0.89 0.37 -3.19; O 80: 0.75 -0.83 3.34; Ga 65: -1.57 -3.19 -0.69; In 59: -3.64 -0.33 0.09; In 53: 3.21 -2.22 -0.69; In 47: 1.93 3.28 -1.14", "nuclei": [{"nucleus": "¹⁷O of atom 168", "is": "the most changed O within 4 Å", "neighbours_(and_how_many_O_each_metal_has)": "Ga at 1.89 Å (4 O), Zn at 2.17 Å (4 O), In at 2.18 Å (5 O), In at 2.32 Å (5 O)", "from_the_defect_Å": 2.42, "in_the_perfect_film": "Ga at 1.92 Å (5 O), In at 2.05 Å (5 O), In at 2.13 Å (5 O)", "moved_from_there_Å": 0.37, "in_the_perfect_film_in_r²SCAN": {"C_Q_MHz": 4.91, "η": 0.43}, "C_Q_MHz": {"r²SCAN": -3.16, "LAK": -3.07, "HSE06": -3.25}, "η": {"r²SCAN": 0.17, "LAK": 0.11, "HSE06": 0.21}}, {"nucleus": "¹¹⁵In of atom 12", "is": "the most changed metal within 4 Å", "neighbours": "O at 2.01, 2.09, 2.09, 2.41 and 2.41 Å; nearest metal In at 3.14 Å", "from_the_defect_Å": 2.48, "in_the_perfect_film": "O at 2.05, 2.07, 2.10, 2.21 and 2.23 Å; nearest metal Ga at 3.21 Å", "moved_from_there_Å": 0.49, "in_the_perfect_film_in_r²SCAN": {"C_Q_MHz": 264, "η": 0.23}, "C_Q_MHz": {"r²SCAN": -385, "LAK": -382, "HSE06": -410}, "η": {"r²SCAN": 0.61, "LAK": 0.61, "HSE06": 0.61}}], "other_atoms_within_4_Å": {"columns": "the atom (and its neighbours), its distance from the defect in Å, C_Q in MHz in the perfect film in r²SCAN, the same here in r²SCAN, LAK and HSE06, and η here in r²SCAN", "rows": ["O 74 (In3Zn) 1.88 -1.30 -3.15 -3.00 -3.26 0.71", "Zn 69 (4 O) 1.94 -5.7 26.2 26.9 26.5 0.18", "In 6 (5 O, was 6 O) 2.31 151 319 314 338 0.46", "Ga 64 (4 O, was 5 O) 2.52 15.2 21.8 21.8 22.4 0.68", "O 82 (In2Ga) 2.55 3.33 5.12 4.81 5.33 0.42", "O 106 (In4) 2.77 2.66 1.66 1.65 1.69 0.76", "O 112 (In3Ga) 2.80 -1.67 3.65 3.51 3.71 0.57", "O 91 (Ga2Zn) 3.12 4.25 4.53 4.24 4.69 0.15", "O 109 (In2Ga) 3.18 5.47 5.28 4.80 5.59 0.31", "O 156 (In4) 3.26 -2.63 -3.22 -3.05 -3.36 0.35", "O 97 (In4) 3.33 1.96 2.46 2.30 2.55 0.59", "O 80 (In2GaZn) 3.52 2.77 2.83 2.64 2.99 0.14", "Ga 65 (4 O) 3.62 -14.7 -14.9 -15.0 -15.6 0.94", "In 59 (6 O) 3.66 -140 -185 -183 -196 0.19", "In 53 (5 O) 3.96 126 242 241 254 0.31", "In 47 (5 O) 3.97 -270 268 266 284 0.89"]}, "run_times": ["r²SCAN ground state, with core levels and field gradients, in VASP, 2 runs (176 to 177 atoms): 630 to 656 s each on 16 vCPUs (Intel Xeon).", "LAK ground state, with core levels and field gradients, in VASP (176 atoms): 1,060 s on 16 vCPUs (Intel Xeon).", "HSE06 ground state, with core levels and field gradients, in VASP (176 atoms): 3,788 s on 16 vCPUs (AMD EPYC)."]}